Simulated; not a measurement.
{"material": "amorphous SiO₂/largely crystalline HfO₂ with an oxide layer of Na", "family": "dipole layers between amorphous silica and largely crystalline hafnia", "design": {"dopant": "Na", "codopant": null, "share": 50}, "added_cations_1e14_per_cm2": {"Na": 7.26}, "method": "Learned potentials made this structure. NEP89 quenched the two films, and PET-MAD relaxed them, and then, with every mass set to 25 u, melted the middle of the stack at 5000 K, held it at 3200 K for 4.5 ps, cooled it to 1400 K in 9 ps and then to 100 K, and relaxed it. r²SCAN at 500 eV (PAW, Γ point, dipole correction) then relaxed it for up to 12 steps, towards 0.12 eV/Å. Atoms tagged 0 stayed where the potentials put them, and those tagged 2 moved as one body. The undoped stacks' and crystalline oxides' values were calculated beforehand in the DFT code, with the same PAW files. A threshold shift is the vacuum step of a blank, which is the same stack with a layer of HfO₂, less this stack's.", "check_against_measurements": "This method missed its check: for six elements, differences between mean shifts were 0.32 V off, where 0.25 was allowed and predicting no change gives 0.44. That supports a large change's direction, and not its size. The other quantities are unchecked. No measured shift was compared for Na.", "limits": "There is no silicon channel, gate metal or fixed charge, and the layer was put at the interface by hand. The potentials have no explicit long-range electrostatics. PET-MAD's energies favour large dipoles more than r²SCAN's do, so it probably exaggerates differences between layers. The slab's free faces can set its gap. The melt's height is fixed by an assumed volume for each oxide, which the added thickness mostly repeats.", "note": "This is one small glass. Its step scatters from glass to glass by 0.6 to 1.2 V, depending on the layer, so only the mean of many is a prediction. A state's shares are as the DFT code divides it among the atoms, and another division would give other shares.", "zero_of_the_shifts": "The blank only adds HfO₂ to HfO₂, which should shift nothing, yet its vacuum step lies 0.26 ± 0.05 V from that of the stack with no layer, for an unknown cause. So the zero of these shifts is unsure by about that much, and those from the blank were mostly more negative than the measured ones.", "threshold_shift_of_all_cells_V": {"mean": -1.595, "standard_error": 0.097, "cells": 127, "mean_from_the_stack_with_no_layer": -1.33}, "r2SCAN": {"vacuum_step_hafnia_less_silica_eV": -0.319, "slab_gap_eV": 3.434, "highest_filled_state_shares": {"O": 0.92, "Si": 0.01, "Hf": 0.04, "Na": 0.03}, "lowest_empty_state_shares": {"O": 0.65, "Si": 0.28, "Hf": 0.01, "Na": 0.07}, "threshold_shift_V": -1.206, "largest_force_left_eV_per_angstrom": 0.092, "dopants": {"Na": {"effective_coordination_number": 4.12, "oxygen_bond_angstrom": 2.38, "share_of_its_oxygens_on_Si": 0.76, "share_of_its_oxygens_on_Hf": 0.44}}, "Si_O_Si_bridges": 43, "oxygens_on_one_Si": 10, "O_O_bonds": 0}, "structure_from_the_learned_potentials": {"cell_angstrom": [10.5, 10.5, 28.0], "elements": "O Si Si O O O Si O O O O Si O Si Si O Si Si O O O Si Si O O O O O O O O O Si O O O Si Si O O O Si O O O O Si O Si O Si O O O O Si O O Si Si O O Si Si O O Si O Si O O O Hf O O Hf O O Hf O O O Hf Hf Hf O O Hf O O Hf O O Hf O O O Hf O O O O O O Hf Hf O O O O O O O O O O O Hf Hf O O O O O O Hf Hf O O Hf O O Hf Hf Hf O O O O Hf O Hf Hf Hf Na O O Na Na Na Na Na O Na Na O", "tags": "110111100111101011111011101101111001010000000011000001100111110010010000122122112221122122111222111111122111211212221221112122122211222221111221111111111111", "positions_angstrom": [[1.216, 2.259, 9.535], [1.747, 8.397, 9.377], [0.545, 3.571, 8.748], [9.268, 2.753, 12.269], [0.293, 4.743, 9.88], [6.754, 2.173, 15.278], [4.591, 1.001, 11.707], [4.433, 6.752, 5.161], [5.133, 9.379, 5.657], [6.959, 5.672, 13.869], [4.806, 5.484, 9.381], [10.275, 6.244, 10.333], [9.048, 0.194, 13.136], [8.955, 9.348, 6.798], [4.922, 9.199, 13.552], [5.259, 4.156, 5.217], [10.212, 6.788, 13.399], [7.213, 7.219, 14.043], [1.008, 7.77, 13.473], [3.177, 1.507, 11.134], [2.325, 3.804, 13.712], [8.358, 6.497, 8.051], [2.215, 7.775, 14.663], [5.311, 1.857, 12.897], [0.866, 1.116, 11.957], [4.256, 7.725, 7.598], [8.855, 6.528, 9.6], [10.077, 6.034, 11.915], [6.817, 6.023, 7.975], [4.531, 9.947, 12.14], [7.124, 7.973, 15.448], [8.752, 7.582, 13.434], [6.284, 0.562, 9.131], [9.848, 2.943, 7.774], [9.446, 10.3, 8.012], [5.548, 1.165, 10.402], [4.066, 5.213, 5.595], [1.731, 1.021, 10.572], [5.896, 3.523, 7.627], [5.955, 1.586, 5.702], [10.474, 4.151, 5.484], [6.244, 3.152, 6.082], [1.408, 8.662, 7.835], [2.59, 8.597, 5.594], [10.284, 9.016, 5.872], [8.441, 7.936, 7.372], [5.497, 1.472, 14.552], [9.4, 0.644, 10.563], [6.064, 0.06, 6.316], [7.864, 3.404, 5.895], [1.165, 8.214, 6.302], [2.559, 4.74, 5.148], [1.379, 4.453, 7.651], [7.563, 1.539, 8.783], [3.514, 8.709, 14.181], [1.242, 4.994, 6.099], [0.971, 6.608, 6.13], [2.778, 7.093, 9.396], [9.693, 1.225, 12.145], [8.602, 0.355, 9.242], [7.306, 9.831, 9.618], [6.991, 4.24, 9.914], [9.262, 3.897, 6.559], [3.867, 6.323, 8.388], [1.894, 9.955, 9.994], [5.434, 0.229, 7.815], [4.122, 8.143, 6.0], [0.523, 7.669, 10.164], [6.134, 4.733, 8.689], [9.126, 5.378, 7.201], [7.634, 10.082, 6.158], [3.843, 5.244, 7.194], [3.746, 2.058, 17.194], [5.502, 7.66, 21.036], [5.501, 10.383, 20.842], [0.038, 2.246, 17.34], [9.002, 7.66, 21.034], [7.254, 5.174, 22.797], [0.209, 7.538, 17.377], [0.273, 3.716, 18.748], [9.004, 10.383, 20.843], [0.251, 2.733, 22.847], [9.002, 3.881, 22.424], [8.991, 4.832, 18.696], [7.118, 2.294, 17.501], [3.751, 5.174, 22.797], [9.0, 2.409, 21.034], [1.575, 4.609, 15.221], [3.751, 7.982, 22.849], [7.252, 2.732, 22.852], [9.002, 10.144, 18.671], [0.153, 0.987, 19.169], [9.035, 6.225, 17.207], [9.003, 9.13, 22.426], [0.253, 7.982, 22.849], [0.253, 10.424, 22.8], [9.07, 8.771, 17.13], [1.906, 5.03, 18.652], [7.249, 3.771, 18.984], [5.84, 6.178, 17.075], [7.31, 6.301, 19.207], [7.027, 9.001, 18.593], [0.461, 8.998, 18.753], [0.251, 5.174, 22.797], [2.003, 3.88, 22.424], [7.397, 7.425, 17.356], [3.736, 5.827, 19.144], [6.08, 8.101, 13.134], [7.252, 10.423, 22.8], [5.52, 0.821, 17.239], [1.9, 1.015, 17.183], [9.004, 5.134, 20.84], [4.053, 1.822, 15.213], [2.003, 10.383, 20.842], [5.503, 5.134, 20.841], [5.503, 2.409, 21.037], [7.3, 1.02, 19.177], [5.503, 3.88, 22.424], [7.252, 6.545, 21.324], [5.271, 3.392, 17.55], [2.594, 3.723, 17.182], [0.251, 6.313, 19.209], [2.003, 2.408, 21.034], [5.662, 10.325, 14.472], [3.752, 2.733, 22.85], [3.752, 1.294, 21.325], [5.606, 5.072, 18.676], [7.253, 7.982, 22.851], [2.001, 5.134, 20.841], [2.002, 9.13, 22.425], [1.36, 5.924, 16.995], [3.69, 9.15, 18.5], [0.251, 6.544, 21.323], [5.503, 9.13, 22.426], [0.251, 1.294, 21.324], [2.002, 7.66, 21.033], [3.752, 10.424, 22.8], [8.8, 3.454, 17.113], [3.722, 1.187, 19.176], [2.037, 10.243, 18.75], [1.431, 8.384, 15.958], [7.251, 1.294, 21.326], [3.752, 6.545, 21.323], [5.38, 10.132, 18.789], [0.764, 3.854, 12.138], [0.457, 2.901, 15.554], [2.809, 6.299, 14.82], [8.686, 3.745, 14.63], [7.518, 5.403, 11.666], [7.993, 9.199, 11.874], [1.925, 1.617, 14.186], [7.247, 2.607, 11.264], [10.386, 5.579, 14.44], [8.342, 10.136, 15.177], [4.932, 5.366, 15.043], [8.919, 0.947, 17.137]]}, "structure_after_r2SCAN": {"cell_angstrom": [10.5, 10.5, 28.0], "elements": "O Si Si O O O Si O O O O Si O Si Si O Si Si O O O Si Si O O O O O O O O O Si O O O Si Si O O O Si O O O O Si O Si O Si O O O O Si O O Si Si O O Si Si O O Si O Si O O O Hf O O Hf O O Hf O O O Hf Hf Hf O O Hf O O Hf O O Hf O O O Hf O O O O O O Hf Hf O O O O O O O O O O O Hf Hf O O O O O O Hf Hf O O Hf O O Hf Hf Hf O O O O Hf O Hf Hf Hf Na O O Na Na Na Na Na O Na Na O", "tags": "110111100111101011111011101101111001010000000011000001100111110010010000122122112221122122111222111111122111211212221221112122122211222221111221111111111111", "positions_angstrom": [[1.17, 2.245, 9.53], [1.714, 8.371, 9.382], [0.545, 3.571, 8.748], [9.104, 2.623, 12.277], [0.256, 4.73, 9.867], [6.487, 1.98, 15.233], [4.457, 0.866, 11.669], [4.433, 6.752, 5.161], [5.133, 9.379, 5.657], [6.709, 5.476, 13.712], [4.809, 5.486, 9.374], [10.229, 6.211, 10.335], [8.964, 0.022, 13.066], [8.955, 9.348, 6.798], [4.703, 9.008, 13.464], [5.259, 4.156, 5.217], [9.999, 6.645, 13.395], [6.942, 7.018, 13.938], [0.776, 7.644, 13.478], [3.095, 1.457, 11.078], [2.165, 3.604, 13.699], [8.358, 6.497, 8.051], [2.001, 7.592, 14.649], [5.165, 1.697, 12.87], [0.78, 1.09, 11.962], [4.256, 7.725, 7.598], [8.82, 6.53, 9.6], [9.946, 5.954, 11.886], [6.817, 6.023, 7.975], [4.304, 9.809, 12.074], [6.78, 7.731, 15.35], [8.513, 7.404, 13.402], [6.269, 0.52, 9.146], [9.848, 2.943, 7.774], [9.446, 10.3, 8.012], [5.483, 1.042, 10.417], [4.066, 5.213, 5.595], [1.632, 0.987, 10.567], [5.896, 3.523, 7.627], [5.955, 1.586, 5.702], [10.474, 4.151, 5.484], [6.244, 3.152, 6.082], [1.408, 8.662, 7.835], [2.59, 8.597, 5.594], [10.284, 9.016, 5.872], [8.441, 7.936, 7.372], [5.262, 1.248, 14.501], [9.421, 0.574, 10.528], [6.064, 0.06, 6.316], [7.864, 3.404, 5.895], [1.165, 8.214, 6.302], [2.559, 4.74, 5.148], [1.379, 4.453, 7.651], [7.533, 1.52, 8.819], [3.307, 8.51, 14.12], [1.242, 4.994, 6.099], [0.971, 6.608, 6.13], [2.767, 7.081, 9.383], [9.59, 1.117, 12.129], [8.583, 0.332, 9.236], [7.298, 9.785, 9.59], [6.981, 4.199, 9.9], [9.262, 3.897, 6.559], [3.867, 6.323, 8.388], [1.814, 9.919, 10.004], [5.434, 0.229, 7.815], [4.122, 8.143, 6.0], [0.508, 7.61, 10.162], [6.134, 4.733, 8.689], [9.126, 5.378, 7.201], [7.634, 10.082, 6.158], [3.843, 5.244, 7.194], [3.436, 1.752, 17.077], [5.171, 7.329, 20.902], [5.17, 10.052, 20.709], [-0.276, 1.963, 17.206], [8.67, 7.328, 20.901], [6.922, 4.842, 22.664], [-0.1, 7.257, 17.285], [-0.034, 3.426, 18.608], [8.673, 10.052, 20.71], [-0.08, 2.402, 22.714], [8.67, 3.55, 22.291], [8.676, 4.536, 18.568], [6.804, 2.007, 17.408], [3.419, 4.843, 22.664], [8.668, 2.078, 20.901], [1.336, 4.375, 15.183], [3.42, 7.651, 22.716], [6.92, 2.401, 22.719], [8.677, 9.85, 18.54], [-0.172, 0.692, 19.026], [8.731, 5.929, 17.073], [8.672, 8.799, 22.292], [-0.079, 7.651, 22.715], [-0.079, 10.093, 22.666], [8.762, 8.471, 17.008], [1.596, 4.737, 18.541], [6.931, 3.477, 18.867], [5.563, 5.829, 16.91], [6.99, 6.0, 19.069], [6.695, 8.692, 18.451], [0.135, 8.699, 18.661], [-0.081, 4.843, 22.664], [1.671, 3.549, 22.29], [7.086, 7.113, 17.235], [3.423, 5.532, 19.021], [5.867, 7.932, 12.992], [6.92, 10.092, 22.666], [5.202, 0.524, 17.114], [1.582, 0.738, 17.038], [8.672, 4.802, 20.706], [3.787, 1.54, 15.102], [1.671, 10.051, 20.709], [5.171, 4.803, 20.708], [5.171, 2.078, 20.903], [6.976, 0.703, 19.049], [5.171, 3.549, 22.291], [6.92, 6.214, 21.19], [4.931, 3.079, 17.477], [2.295, 3.445, 17.071], [-0.076, 6.009, 19.078], [1.671, 2.077, 20.901], [5.481, 10.115, 14.374], [3.42, 2.402, 22.717], [3.42, 0.962, 21.192], [5.282, 4.775, 18.539], [6.921, 7.65, 22.718], [1.67, 4.802, 20.708], [1.671, 8.798, 22.292], [1.094, 5.675, 16.904], [3.363, 8.843, 18.376], [-0.08, 6.213, 21.19], [5.171, 8.799, 22.292], [-0.081, 0.963, 21.191], [1.67, 7.329, 20.899], [3.42, 10.093, 22.667], [8.49, 3.164, 17.006], [3.388, 0.871, 19.038], [1.715, 9.939, 18.604], [1.216, 8.171, 15.961], [6.92, 0.963, 21.192], [3.42, 6.214, 21.19], [5.054, 9.818, 18.655], [0.604, 3.745, 12.132], [0.16, 2.682, 15.438], [2.553, 6.101, 14.761], [8.446, 3.552, 14.59], [7.457, 5.46, 11.563], [7.86, 9.059, 11.818], [1.688, 1.415, 14.144], [7.017, 2.637, 11.41], [10.155, 5.406, 14.392], [8.119, 9.868, 15.071], [4.656, 5.093, 14.843], [8.608, 0.652, 17.003]]}, "run_times": ["melt and quench of 2 cells with the learned potential PET-MAD, 64 runs (156 atoms): 2,113 to 5,849 s each on 4 vCPUs (AMD EPYC, Intel Xeon).", "r²SCAN relaxation, 127 runs (156 atoms): 108 to 734 s each on 16 vCPUs (AMD EPYC, Intel Xeon).", "HSE06 single point, 4 runs (156 atoms): 373 to 751 s each on 16 vCPUs (AMD EPYC, Intel Xeon)."]}